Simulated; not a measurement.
{"formula": "CuMn2CrO6", "space_group": "P1", "property": "relaxed structure and formation energy", "method": {"name": "r²SCAN+U (U = 1.7 eV on Mn and 1 eV on Cr)", "program": "dft", "known_error": "On oxides and halides with a U in our tests, it missed measured formation enthalpies by 0.03 eV per atom and volumes by 1% on average. Its competing phases and elements may have used any of our builds. Put on one zero, their energies agreed within 0.13 meV per atom in nine of ten, but about one magnetic run in fifty ended in another state."}, "notes": ["A learned potential took the relaxation's first steps, and DFT finished it. No distortion of lower symmetry was looked for, except any that an order of spins or orbitals brings, so the crystal may be unstable against one.", "The hull is built from a list of measured and predicted phases of these elements, in the same method. Most of those were relaxed by a learned potential and then loosely by DFT, which in a few left the potential's cell as it was.", "The energies of the metals with a U, and of O₂, F₂ and Cl₂, each have a shift that is fitted to measured formation enthalpies.", "A label such as Mn1 counts that element's sites, in the structure's order.", "The formation energy is relative to fcc Cu, Mn's fitted energy, Cr's fitted energy and O₂'s fitted energy.", "Our list of phases has no other structure of this formula, so none was compared.", "r²SCAN binds monovalent Cu in oxides too weakly against divalent Cu and the metal, by about 0.1 eV for each Cu atom in our test against measurement. So it makes Cu₂O unstable against CuO and Cu, though the real one is stable.", "r²SCAN+U can choose the wrong magnetic order, or give one to a crystal that really has none.", "With a U, an order of the d orbitals can distort a crystal far more than it really does."], "caution": "Some of these results are doubtful; see the notes after them.", "values": {"formation_energy_eV_per_atom": -1.787, "energy_above_hull_meV_per_atom": 38, "band_gap_eV": 0.0, "states_at_fermi_level_per_eV_per_atom": 0.08, "unenhanced_sommerfeld_coefficient_mJ_per_K2_per_mol_of_atoms": 0.2, "density_g_per_cm3": 5.41, "volume_Å3_per_atom": 9.86, "magnetic_order": "ferrimagnetic", "kind_of_order_is_decided_in_this_method": false, "net_moment_μB_per_formula_unit": 9.0, "dimensions_of_bonding": 3, "is_polar": true, "nearest_neighbours_Å": {"Mn–O": 1.88, "Cu–O": 1.92, "Cr–O": 1.93}, "neighbours": {"Cu": "6 O at 1.92 to 2.42 Å [CuO₆ octahedron, uneven bonds, angles 73 to 105°]", "Mn1": "6 O at 1.89 to 2.37 Å [MnO₆ octahedron, uneven bonds, angles 75 to 100°]", "Mn2": "6 O at 1.88 to 1.96 Å [MnO₆ octahedron, angles 81 to 99°]", "Cr": "6 O at 1.93 to 2.00 Å [CrO₆ octahedron, angles 80 to 102°]", "O1, O2, O3 and O6": "2 Mn at 1.89 to 2.13 Å, 1 Cu at 1.98 to 2.20 Å and 1 Cr at 1.94 to 2.00 Å", "O4": "2 Mn at 1.89 and 1.93 Å, 1 Cr at 1.93 Å and 1 Cu at 2.42 Å", "O5": "2 Mn at 1.88 and 2.37 Å, 1 Cu at 1.92 Å and 1 Cr at 1.97 Å"}, "shortest_distances_of_other_pairs_Å": {"Mn–Cr": 2.74, "Cu–Mn": 2.76, "Cu–Cr": 3.47, "Mn–Mn": 3.49}, "lowest_mixture_of_other_formulas": [{"formula": "Mn3CrO6", "space_group": "Ia-3", "share_of_atoms": 0.333, "formation_energy_eV_per_atom": -2.129, "structure_is_from": "our own calculations"}, {"formula": "MnO2", "space_group": "P4_2/mnm", "share_of_atoms": 0.3, "formation_energy_eV_per_atom": -1.836, "structure_is_from": "the Materials Project"}, {"formula": "CuO", "space_group": "C2/c", "share_of_atoms": 0.2, "formation_energy_eV_per_atom": -0.845, "structure_is_from": "the Materials Project"}, {"formula": "Cr2O3", "space_group": "R-3c", "share_of_atoms": 0.167, "formation_energy_eV_per_atom": -2.375, "structure_is_from": "the Materials Project"}], "energy_above_that_mixture_meV_per_atom": 38}, "structure": {"cell": {"a": 4.878, "b": 4.991, "c": 5.24, "alpha": 63.92, "beta": 89.06, "gamma": 62.34}, "sites": [["Cu", "1a", 0, 0, 0], ["Mn", "1a", 0.2854, 0.4409, 0.8717], ["Mn", "1a", 0.7994, 0.4135, 0.3994], ["Cr", "1a", 0.4885, 0.0295, 0.4674], ["O", "1a", 0.0868, 0.2348, 0.1824], ["O", "1a", 0.1873, 0.2363, 0.674], ["O", "1a", 0.4352, 0.4881, 0.1914], ["O", "1a", 0.5585, 0.5647, 0.6537], ["O", "1a", 0.7089, 0.8753, 0.1985], ["O", "1a", 0.875, 0.9482, 0.6651]], "relaxed_in": "r²SCAN+U (U = 1.7 eV on Mn and 1 eV on Cr)", "before_relaxation": {"source": "a calculated one from the Alexandria database", "space_group": "R3", "cell": {"a": 5.086, "c": 13.828}, "sites": [["Cu", "3a", 0, 0, 0], ["Mn", "3a", 0, 0, 0.2031], ["Mn", "3a", 0, 0, 0.7095], ["Cr", "3a", 0, 0, 0.5091], ["O", "9b", 0.0022, 0.6958, 0.111], ["O", "9b", 0.0388, 0.3575, 0.2725]]}}, "notes_on_the_results": {"notes": ["The states at the Fermi level are averaged over about 0.1 eV. Its bands overlap so little that this average may be what gives it most of them, so they and the Sommerfeld coefficient are only rough.", "The crystal's relaxation began in space group R3 with 10 atoms in the primitive cell, and didn't keep that symmetry.", "Through its 6 O, Cu shares a face with 1 Mn, edges with 3 Mn, and corners with 3 Mn and 6 Cr. Through its 6 O, Mn1 shares a face with 1 Cr, edges with 3 Cu, and corners with 6 Mn (Mn–O–Mn 131 to 143°) and 3 Cr. Through its 6 O, Mn2 shares a face with 1 Cu, edges with 3 Cr, and corners with 3 Cu and 6 Mn (Mn–O–Mn 131 to 143°). Through its 6 O, Cr shares a face with 1 Mn, edges with 3 Mn, and corners with 6 Cu and 3 Mn.", "The gap depends on the magnetic order: on the k-points of the final runs in r²SCAN+U, an order with opposed spins at +13.4 meV per Cu or Mn or Cr atom has a gap of about 0.5 eV, where the given order has none.", "Occupations of the d shells' natural orbitals, out of 1 for each spin, with U = 1 eV on Cr and 1.7 eV on Mn: Mn2, majority 0.99 × 3, 0.56, 0.55 and minority 0.29, 0.27, 0.12, 0.11, 0.10; Mn1, majority 0.99 × 3, 0.96, 0.53 and minority 0.22, 0.13, 0.08, 0.06 × 2; Cr, majority 0.96, 0.95, 0.94, 0.33, 0.32 and minority 0.25 × 2, 0.10 × 2, 0.09.", "The electrons with a U may settle in several states, and this is the lowest that a search found in this cell. The orbitals with a U have less symmetry than the starting structure, and the atoms were free to follow.", "Any gap is under 0.05 eV, as the valence and conduction bands touch or nearly do.", "The crystal comes out as a metal with its U, which suits insulators: a U favours moments, and an order of charges or orbitals that would open a gap can be missed."]}, "run_times": {"relaxation_and_ground_state": ["The learned potential PET-OMat, first guess at the structure, which DFT may not use (10 atoms): 9 s on 4 vCPUs (Intel Xeon).", "r²SCAN+U single point, 10 runs (10 atoms, spin-polarised): from 14 s (98 k-points) to 24 s (392 k-points, light settings) on 4 vCPUs (AMD EPYC), summing to 3.4 min.", "r²SCAN+U single point, 25 runs (spin-polarised): from 14 s (20 atoms, 196 k-points, light settings) to 44 s (20 atoms, 200 k-points, light settings) on 16 vCPUs, summing to 11 min.", "r²SCAN+U search for the lowest filling of the orbitals, 3 runs (spin-polarised, light settings): from 16 s to 93 s (both of those: 10 atoms, 3×3×3 k-mesh) on 4 vCPUs (AMD EPYC), summing to 2.3 min.", "r²SCAN+U single point, 6 runs (10 atoms, spin-polarised): from 30 s to 76 s (both of those: 98 k-points) on 4 vCPUs (AMD EPYC), summing to 6.6 min.", "r²SCAN+U relaxation, 10 runs (spin-polarised): from 21 s (10 atoms, 432 k-points, 7 steps) to 3.0 min (20 atoms, 200 k-points, 13 steps) on 16 vCPUs (AMD EPYC), summing to 12 min.", "r²SCAN+U relaxation, 8 runs (spin-polarised): from 27 s (20 atoms, 96 k-points, 2 steps) to 1.7 min (20 atoms, 192 k-points, 6 steps) on 16 vCPUs (AMD EPYC), summing to 6.7 min.", "r²SCAN+U single point, 54 runs (spin-polarised): from 16 s (10 atoms, 294 k-points, light settings) to 2.5 min (20 atoms, 480 k-points) on 16 vCPUs (AMD EPYC), summing to 30 min.", "r²SCAN+U single point, 12 runs (spin-polarised): from 19 s (20 atoms, 24 k-points, light settings) to 28 s (10 atoms, 100 k-points) on 4 vCPUs (AMD EPYC), summing to 5.0 min.", "r²SCAN+U single point with band energies, 5 runs (10 atoms, 900 k-points, spin-polarised): from 26 s (bands at 37 k-points) to 62 s (bands at 563 k-points) on 16 vCPUs (AMD EPYC), summing to 4.1 min.", "Together these used 18 vCPU-hours."]}}